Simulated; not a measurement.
{"subject": "A step of wet etching: the Zn–O bond of Zn(OH)(H₂O)₂–OGa(OH)₂(H₂O), attacked in water by water, with 3 further water molecules", "context": "The cluster is a free molecule that stands for one site of an oxide of In, Ga, Zn or Sn, such as IGZO or ITO, with no lattice to hold it. A metal starts with at most four neighbours here, fewer than it has in many solids, and so may react far more easily than its film. Its levels include its uptake of water, which is taken to be fast, so they aren't like for like with a nonmetal's. It can take up only the case's own few waters, which it shares with any second metal, so it may still have too few. The etchant is met in rinses and every aqueous bath. Clusters and etchants are crossed systematically, so this needn't be a workable etch, and one step's rate isn't a film's etch rate.", "cluster_smiles": "[OH][Ga]([OH])(<-[OH2])[O:2][Zn:1]([OH])(<-[OH2])<-[OH2]", "etchant_smiles": "[OH2:3]", "numbered_atoms": "1 is the centre, 2 leaves it, and 3 or an atom like it attacks. Protons on N, O, S and halogens are free to move, so the names are of the starting forms.", "total_charge": 0, "method": {"search": "A learned potential (OrbMol-v2), with a correction for the solvent that we fitted to DFT, searched at random for the complexes, intermediates and saddles, with protons passing directly or by way of the other molecules. It kept only paths on which the named etchant breaks the named bond, though a water may bind the centre too, and which leave the cluster's other bonds whole. So an attack by another of the molecules, on another bond or on a capping group may be faster. It also left out structures with a further bridge to a metal, which can be much lower. Most of that search ran on a quicker network that we taught to copy the potential, which then refined the lowest. A second search tried more of the waters on each metal, and other ways of sharing them and their protons, at the minima and saddles of the likelier paths, and a third did so again at those that then seemed to decide the barrier. DFT converged those that seemed clearly lower, and ωB97M-V chose among them. B3LYP-D4 binds each of a metal's ligands about 10 kJ/mol more weakly than ωB97M-V. That, and its liking for H₃O⁺, were then allowed for in choosing those forms, the paths and the side wells. All structures are closed shells, so no path by way of radicals, or of the solid's own electrons and holes, was searched.", "structures_and_vibrations": "B3LYP-D4 in PySCF, in a C-PCM continuum of water with SMD's radii (but at least 2 Å for metals), then converged the lowest candidates, followed each saddle downhill to both its ends by relaxations in short steps, and gave the vibrations, by differences of its forces. Its basis is def2-SVP on H to F, and def2-TZVP on heavier atoms without the main groups' f functions, with diffuse functions on N, chalcogens and halogens. Every structure, vibration and energy here is from DFT or beyond. ", "energies": "Final energies are single points by PySCF, in the def2-TZVPD basis with density fitting, in SMD's continuum of water at 25 °C, with SMD18's radii for Br and I and at least 2 Å for each metal. Elements past Kr have def2's scalar-relativistic core potentials, and there is no other relativity, no spin–orbit coupling and no counterpoise correction. The second continuum is C-PCM, with 1.2 times the van der Waals radii (1.32 Å for H, and at least 2.4 Å for metals) and no surface tensions. The values in a vacuum are on the same structures. There most ions with two or more negative charges don't bind their last electrons, which only the basis holds in. CCSD(T) is a composite estimate of its basis limit in a vacuum, with ωB97M-V's solvation energy added: Hartree–Fock in quadruple zeta, MP2's correlation extrapolated from triple and quadruple zeta (both by PySCF), and Psi4's DLPNO-CCSD(T) less its local MP2 in triple zeta, with its normal cut-offs, but for a tight one on pairs and looser ones on triples. The bases are jun-cc-pV(n+d)Z for H, B to F and Al to Cl, cc-pwCVnZ for the d block, and aug-cc-pwCVnZ less its highest diffuse shell for the heavier p block, with core potentials from Cu on. The d block's outer cores and the heavier p block's d shells are correlated, and other cores are frozen. On 14 small reactions of ours, the local approximation was 0.014 eV (0.6% of their mean size) from canonical CCSD(T) on average, and at most 0.04 eV (3%), and bound every complex a little too weakly.", "charges_and_bond_orders": "Charges, Wiberg's bond orders (both in intrinsic atomic orbitals) and frontier levels are ωB97M-V's in SMD. Atoms are numbered by their lines in that point's own structure, and angles are in degrees.", "free_energies": "A free energy adds to each method's energy the zero-point and thermal terms of a rigid rotor and harmonic oscillator, with Grimme's free-rotor entropy for soft modes, at 1 mol/L. Each state is the lowest arrangement that was found for it, with no symmetry number or entropy of conformers, so values are for one bond. Changes of conformer and of hydrogen bonds, the moves of protons away from an intermediate's centre or within the reactants' and products' complexes, and a metal's uptake of water are all taken to be fast.", "barriers_and_rates": "The barrier is the largest rise in free energy along the path, from the separate reactants, their complex, or any intermediate that is reached before that rise's top. B3LYP-D4, with estimated thermal terms, judges which minima off the path are so reached. But where such a minimum seemed deep enough to raise the barrier, and its way in lay within about 30 kJ/mol of that top, ωB97M-V at 25 °C settles it for all methods. Every method's barrier is along the path that is lowest by ωB97M-V, which needn't be its own lowest. Rates are Eyring's, with no tunnelling or recrossing. The continuum is that of pure water at 25 °C at every temperature, which is a rough stand-in for a hot or concentrated bath, and its own entropy is counted in the energy. Bringing molecules together costs a gas's entropy here, so a barrier from the separate reactants probably grows too fast with temperature, by roughly 15 kJ/mol in 100 K, and these rates give no reliable activation energy."}, "known_errors": "These calculations missed their check against measurements, in every method. On 31 measured rates of molecules in water, ωB97M-V's barriers are 13 kJ/mol (17%) off on average, which is over a hundredfold in rate. It orders 49 of 53 clearly different pairs of molecules' rates rightly, but its differences are about as far off as the measured ones are large. Against 19 etch rates of Si, Ge and their compounds, each taken as one site's barrier, it's 27 kJ/mol (30%) off, and orders only 16 of 21 clear pairs rightly, so it doesn't predict selectivities. Its 22 activation energies are 30 kJ/mol (51%) too low on average. No molecule tested an oxidation, fluoride's attack on Si, or any bond of Si or Ge but Si–O, and nothing tested HfO₂, ZrO₂, a low-k film or any III–V compound but AlN. For metals, ωB97M-V's barriers are 15 kJ/mol (29%) too low on average for eight exchanges on dissolved Al and Ga. Against nine etch rates of metals' oxides they are 44 (54%) too low, and order only 8 of 14 clear pairs rightly. In our own tests, three new searches in place of the one, with an earlier and less thorough way of following them up, moved 102 barriers by 4 kJ/mol (6%) on average, 13 of them by over 10, and by at most 26. Converging and vibrating the structures again in a triple-zeta basis on every atom moved 21 smaller cases' barriers by 1.2 kJ/mol (1.4%) on average, and by at most 4. The forces leave out the grid's response. Adding it, on a finer grid, moved 34 structures' free energies by 0.3 kJ/mol on average (0.4% of a typical barrier), and by at most 3.", "separate_reactants": {"about": "The zero of every level is the cluster alone at 1 mol/L, and the etchant together with its waters at 13.8 mol/L, which is pure water's 55.3 shared among such clusters, each in the continuum. The cluster's form has OH(Ga) and OH(Ga)(Zn) in place of the named form's O(Ga)(Zn) and OH₂(Ga), since none was found that is clearly lower by ωB97M-V. Its metal has taken up no more water there, so the other levels include any that it then binds.", "cluster": {"centre": "Zn2", "centre's_charge": 1.56, "centre's_neighbours": [{"atoms": "Zn2–O5", "group": "OH(Ga), which leaves", "length_ang": 2.011, "bond_order": 0.14, "charge": -0.97, "hydrogen_bonds_accepted": 0}, {"atoms": "Zn2–O1", "group": "OH", "length_ang": 1.886, "bond_order": 0.29, "charge": -1.19, "hydrogen_bonds_accepted": 0, "angle_from_the_leaving_atom": 126}, {"atoms": "Zn2–O3", "group": "OH₂", "length_ang": 2.064, "bond_order": 0.13, "charge": -0.84, "hydrogen_bonds_accepted": 0, "angle_from_the_leaving_atom": 96}, {"atoms": "Zn2–O4", "group": "OH₂", "length_ang": 2.059, "bond_order": 0.12, "charge": -0.85, "hydrogen_bonds_accepted": 0, "angle_from_the_leaving_atom": 97}], "highest_filled_eV": -10.347, "lowest_empty_eV": 0.293}, "etchant_with_its_waters": {"molecules": "4 H₂O", "highest_filled_eV": -11.552}}, "mechanism": "hydrolysis, in which the metal's uptake of water isn't counted as a step of its own", "lowest_path_found": [{"point": "the reactants' complex", "molecules": "GaZnH₉O₇ + 4 H₂O", "free_energy_at_25_C_kJ_per_mol": {"ωB97M-V": -4.5, "PBE0-D3(BJ)": -12.5, "r²SCAN-D4": -14.8, "LC-ωPBE-D3(BJ)": -5.2, "ωB97M-V in C-PCM": -9.7}, "energy_without_thermal_terms_by_ωB97M-V_kJ_per_mol": -65.4, "centre": "Zn6", "centre's_charge": 1.56, "centre's_neighbours": [{"atoms": "Zn6–O5", "group": "OH(Ga), which leaves", "length_ang": 2.0, "bond_order": 0.15, "charge": -0.98, "hydrogen_bonds_accepted": 0}, {"atoms": "Zn6–O7", "group": "OH", "length_ang": 1.907, "bond_order": 0.26, "charge": -1.1, "hydrogen_bonds_accepted": 1, "angle_from_the_leaving_atom": 121}, {"atoms": "Zn6–O8", "group": "OH₂", "length_ang": 2.051, "bond_order": 0.13, "charge": -0.84, "hydrogen_bonds_accepted": 0, "angle_from_the_leaving_atom": 97}, {"atoms": "Zn6–O9", "group": "OH₂", "length_ang": 2.039, "bond_order": 0.14, "charge": -0.87, "hydrogen_bonds_accepted": 0, "angle_from_the_leaving_atom": 103}]}, {"point": "saddle 1", "what": "Between the two ends of its descents, Zn6–O5 breaks.", "unstable_mode_per_cm": "63i", "that_mode_mostly_changes": ["O5–Zn6"], "free_energy_at_25_C_kJ_per_mol": {"ωB97M-V": 24.9, "PBE0-D3(BJ)": 25.9, "r²SCAN-D4": 17.8, "LC-ωPBE-D3(BJ)": 30.8, "ωB97M-V in C-PCM": 28.6}, "energy_without_thermal_terms_by_ωB97M-V_kJ_per_mol": -41.6, "centre": "Zn6", "centre's_charge": 1.55, "centre's_neighbours": [{"atoms": "Zn6–O5", "group": "OH(Ga), which leaves", "length_ang": 2.929, "bond_order": 0, "charge": -0.94, "hydrogen_bonds_accepted": 0}, {"atoms": "Zn6–O7", "group": "OH₂", "length_ang": 2.038, "bond_order": 0.15, "charge": -0.83, "hydrogen_bonds_accepted": 0, "angle_from_the_leaving_atom": 72}, {"atoms": "Zn6–O8", "group": "OH", "length_ang": 1.898, "bond_order": 0.27, "charge": -1.11, "hydrogen_bonds_accepted": 1, "angle_from_the_leaving_atom": 81}, {"atoms": "Zn6–O9", "group": "OH₂", "length_ang": 2.107, "bond_order": 0.11, "charge": -0.83, "hydrogen_bonds_accepted": 0, "angle_from_the_leaving_atom": 162}, {"atoms": "Zn6–O10", "group": "OH₂", "length_ang": 2.045, "bond_order": 0.14, "charge": -0.86, "hydrogen_bonds_accepted": 0, "angle_from_the_leaving_atom": 94}]}, {"point": "the products' complex", "molecules": "ZnH₉O₅⁺ + GaH₄O₄⁻ + 2 H₂O", "free_energy_at_25_C_kJ_per_mol": {"ωB97M-V": 4.5, "PBE0-D3(BJ)": 2.7, "r²SCAN-D4": -5.4, "LC-ωPBE-D3(BJ)": 7.7, "ωB97M-V in C-PCM": 1.2}, "energy_without_thermal_terms_by_ωB97M-V_kJ_per_mol": -52.8, "centre": "Zn6", "centre's_charge": 1.55, "centre's_neighbours": [{"atoms": "Zn6–O5", "group": "OH(Ga), which leaves", "length_ang": 3.88, "bond_order": 0, "charge": -0.88, "hydrogen_bonds_accepted": 1}, {"atoms": "Zn6–O7", "group": "OH₂", "length_ang": 2.093, "bond_order": 0.12, "charge": -0.83, "hydrogen_bonds_accepted": 0}, {"atoms": "Zn6–O8", "group": "OH₂", "length_ang": 2.15, "bond_order": 0.11, "charge": -0.85, "hydrogen_bonds_accepted": 0}, {"atoms": "Zn6–O9", "group": "OH", "length_ang": 1.941, "bond_order": 0.22, "charge": -1.12, "hydrogen_bonds_accepted": 1}, {"atoms": "Zn6–O12", "group": "OH₂", "length_ang": 2.062, "bond_order": 0.13, "charge": -0.84, "hydrogen_bonds_accepted": 0}, {"atoms": "Zn6–O13", "group": "OH₂", "length_ang": 2.175, "bond_order": 0.1, "charge": -0.83, "hydrogen_bonds_accepted": 0}]}], "barrier": {"at_25_C_kJ_per_mol": {"ωB97M-V": 29.4, "PBE0-D3(BJ)": 38.5, "r²SCAN-D4": 32.6, "LC-ωPBE-D3(BJ)": 36.0, "ωB97M-V in C-PCM": 38.3}, "range_over_the_methods_kJ_per_mol": 9.1, "that_range_as_percent_of_ωB97M-V's_barrier": 31, "by_ωB97M-V_it_runs": "from the reactants' complex to saddle 1", "its_parts_by_ωB97M-V_kJ_per_mol": {"energy_in_a_vacuum": 94.0, "the_continuum": -70.2, "zero_point_energy": 2.5, "thermal_enthalpy": -2.2, "minus_T_times_entropy": 5.2}, "the_same_rise_by_the_structures'_B3LYP-D4_kJ_per_mol": 38.4}, "rates": [{"celsius": 25, "barrier_by_ωB97M-V_kJ_per_mol": 29.4, "log10_of_the_rate_per_second_in_pure_water": {"ωB97M-V": 7.6, "PBE0-D3(BJ)": 6.1, "r²SCAN-D4": 7.1, "LC-ωPBE-D3(BJ)": 6.5, "ωB97M-V in C-PCM": 6.1}}, {"celsius": 80, "barrier_by_ωB97M-V_kJ_per_mol": 35.1, "log10_of_the_rate_per_second_in_pure_water": {"ωB97M-V": 7.7, "PBE0-D3(BJ)": 7.1, "r²SCAN-D4": 8.0, "LC-ωPBE-D3(BJ)": 6.8, "ωB97M-V in C-PCM": 7.1}}, {"celsius": 160, "barrier_by_ωB97M-V_kJ_per_mol": 50.0, "log10_of_the_rate_per_second_in_pure_water": {"ωB97M-V": 6.9, "PBE0-D3(BJ)": 6.8, "r²SCAN-D4": 7.8, "LC-ωPBE-D3(BJ)": 6.2, "ωB97M-V in C-PCM": 6.5}}], "net_reaction": {"about": "That bond's reaction with the neutral reagent, between separate molecules in the continuum with no explicit water, each at 1 mol/L but for water, which is pure. The form of [OH][Zn](<-[OH2])(<-[OH2])[O][Ga]([OH])([OH])<-[OH2] that is used has OH(Ga) and OH(Ga)(Zn) in place of the named form's O(Ga)(Zn) and OH₂(Ga), since none was found that is clearly lower by ωB97M-V. Against eight measured equilibria, ωB97M-V's net reactions are 28 kJ/mol (109%) too favourable for the four in which HF replaces a borate's OH, and 6 (47%) off on average for the rest.", "smiles": "O + [OH][Zn](<-[OH2])(<-[OH2])[O][Ga]([OH])([OH])<-[OH2] >> [OH][Ga]([OH])([OH])<-[OH2] + [OH][Zn]([OH])(<-[OH2])<-[OH2]", "free_energy_at_25_C_kJ_per_mol": {"ωB97M-V": 63.7, "PBE0-D3(BJ)": 70.6, "r²SCAN-D4": 71.0, "LC-ωPBE-D3(BJ)": 67.1, "CCSD(T)": 59.6, "ωB97M-V in C-PCM": 85.1}, "energy_without_thermal_terms_by_ωB97M-V_kJ_per_mol": 104.7}, "starts_in_the_search": 12799, "series": ["Zn(OH)(H₂O)₂ bound to a metal through O, in which what changes is the group that leaves", "Zn(OH)(H₂O)₂–OGa(OH)₂(H₂O) with each etchant"], "structures_ang": {"the separate cluster": ["O -1.766 -0.683 -3.042", "Zn -0.853 -0.131 -1.487", "O -1.655 1.372 -0.321", "O 0.998 0.694 -1.856", "O -0.300 -1.306 0.049", "Ga 0.773 -0.483 1.394", "O -0.470 0.799 1.933", "O 1.454 -1.656 2.628", "O 2.139 0.405 0.481", "H -2.630 -1.054 -2.815", "H -1.282 1.260 0.613", "H -2.621 1.342 -0.241", "H 1.544 0.648 -1.005", "H 0.982 1.625 -2.127", "H -0.065 1.530 2.424", "H 0.753 -2.093 3.135", "H 0.032 -2.173 -0.229", "H 2.968 -0.097 0.465"], "the reactants' complex": ["O 2.234 0.208 -1.551", "Ga 1.726 -1.203 -0.454", "O 2.326 -0.859 1.295", "O 2.328 -2.792 -1.168", "O -0.144 -1.161 -0.193", "Zn -0.992 -0.051 1.239", "O -2.883 -0.052 1.490", "O 0.190 -0.710 2.780", "O -0.294 1.819 0.820", "O 2.242 1.818 1.732", "O -1.692 -0.328 -2.303", "O 0.058 1.798 -1.831", "O -3.962 0.019 -0.907", "H 2.590 -0.102 -2.396", "H 3.122 -1.357 1.534", "H -0.199 1.889 -0.176", "H 1.979 -3.554 -0.683", "H -3.174 -0.853 1.950", "H 0.296 -0.078 3.508", "H 1.100 -0.825 2.361", "H 0.638 1.903 1.166", "H -0.638 -0.990 -1.029", "H 2.405 0.854 1.567", "H 2.851 2.286 1.141", "H -1.861 -0.784 -3.141", "H -2.578 -0.198 -1.866", "H -0.617 1.140 -2.111", "H 0.895 1.261 -1.795", "H -3.589 0.003 0.032", "H -4.357 0.898 -1.012"], "saddle 1": ["O -0.534 2.364 0.703", "Ga 0.521 1.381 1.907", "O 0.837 2.206 3.528", "O -0.234 -0.340 2.111", "O 2.063 1.025 0.945", "Zn 0.890 -0.355 -1.358", "O 1.027 -1.682 0.183", "O 2.069 0.816 -2.274", "O 0.259 -1.874 -2.674", "O -0.946 0.514 -1.120", "O 1.173 3.265 -1.400", "O -2.243 -1.200 0.554", "O -1.051 -3.263 -0.763", "H -1.293 2.817 1.099", "H 0.013 2.381 4.006", "H -0.183 -0.665 3.022", "H 0.618 -1.258 0.994", "H 0.450 -2.453 -0.014", "H 0.574 3.039 -0.658", "H 2.976 0.715 -1.951", "H -0.251 -1.552 -3.434", "H -0.339 -2.485 -2.173", "H -0.882 1.294 -0.490", "H -1.548 -0.115 -0.651", "H 1.510 2.388 -1.723", "H 2.329 1.793 0.419", "H -3.133 -1.052 0.906", "H -1.602 -0.890 1.251", "H -1.659 -2.654 -0.278", "H -1.408 -4.159 -0.665"], "the products' complex": ["O -1.691 2.047 0.176", "Ga -1.663 1.003 1.719", "O -3.006 1.537 2.871", "O -1.868 -0.779 1.143", "O 0.067 1.126 2.421", "Zn 1.170 -0.348 -0.994", "O -0.834 -0.891 -1.259", "O 0.606 1.722 -1.134", "O 2.224 -0.286 -2.623", "O 0.851 1.553 -3.906", "O -0.032 -2.636 1.797", "O 1.893 0.124 0.879", "O 1.513 -2.407 -0.383", "H -1.855 2.980 0.377", "H -2.915 1.120 3.741", "H -2.782 -1.092 1.214", "H -1.295 -0.226 -1.792", "H -1.303 -0.886 -0.367", "H -0.278 1.897 -0.699", "H 0.510 1.897 -2.096", "H 1.430 0.814 -3.540", "H 2.342 -1.166 -3.009", "H 1.464 2.191 -4.301", "H 0.133 0.736 3.305", "H -0.723 -1.938 1.634", "H 0.441 -2.347 2.591", "H 1.187 0.512 1.501", "H 2.256 -0.645 1.343", "H 0.958 -2.566 0.432", "H 1.200 -3.045 -1.042"]}, "run_times": ["search by a learned potential (OrbMol-v2) plus a model of solvation (30 atoms): 861 s on 32 vCPUs (AMD EPYC).", "convergence of saddles, with the descents to their ends, by B3LYP-D4 in C-PCM water, in PySCF, 2 runs (30 atoms): 704 to 728 s each on 16 vCPUs (AMD EPYC, Intel Xeon).", "relaxation of the lowest candidates by B3LYP-D4 in C-PCM water, in PySCF, 3 runs (30 atoms): 319 to 487 s each on 16 vCPUs (AMD EPYC, Intel Xeon).", "search by a learned potential (OrbMol-v2) plus a model of solvation, 8 runs (11 to 30 atoms): 84 to 856 s each on 16 vCPUs (AMD EPYC, Intel Xeon).", "vibrations by B3LYP-D4 in C-PCM water, in PySCF, 4 runs (30 atoms): 803 to 1,023 s each on 32 vCPUs (AMD EPYC, Intel Xeon).", "def2-TZVPD single points in PySCF, in four functionals in SMD water, and in ωB97M-V also in C-PCM and a vacuum, 5 runs (30 atoms): 843 to 1,297 s each on 8 vCPUs (AMD EPYC, Intel Xeon).", "relaxation of the lowest candidates by B3LYP-D4 in C-PCM water, in PySCF (18 atoms): 276 s on 8 vCPUs (AMD EPYC).", "vibrations by B3LYP-D4 in C-PCM water, in PySCF (18 atoms): 367 s on 16 vCPUs (AMD EPYC).", "relaxation of the lowest candidates by B3LYP-D4 in C-PCM water, in PySCF, 4 runs (3 to 12 atoms): 17 to 191 s each on 4 vCPUs (AMD EPYC).", "vibrations by B3LYP-D4 in C-PCM water, in PySCF, 4 runs (3 to 12 atoms): 7 to 235 s each on 4 vCPUs (AMD EPYC, Intel Xeon).", "search by a learned potential (OrbMol-v2) plus a model of solvation, 2 runs (3 to 10 atoms): 10 to 220 s each on 4 vCPUs (AMD EPYC).", "def2-TZVPD single points in PySCF, in four functionals in SMD water, and in ωB97M-V also in C-PCM and a vacuum, 5 runs (3 to 18 atoms): 18 to 334 s each on 4 vCPUs (AMD EPYC)."]}